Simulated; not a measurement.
{"title": "Si₂Cl₆(g) → Si₂Cl₅* + Cl*, at the two atoms of one dimer (bare Si and bare Si) on otherwise H-covered Si(001)-2×1", "sort": "dissociative adsorption", "process": "epitaxy on Si from the vapour, or its doping, pretreatment or contamination", "equation": "Si₂Cl₆(g) → Si₂Cl₅* + Cl*", "surface": "H-covered Si(001)-2×1: rows of dimers, eight to a cell. Each dangling bond bears H, except at the reacting site. The site is the two atoms of one dimer (Si and Si), which are bare. What it costs to uncover a site isn't counted. In the equation, * marks a group on the surface.", "molecules": ["hexachlorodisilane"], "series": [{"series": "dissociative adsorption, as the reaction changes (crystal: Si; face: (001)-2×1; cover of the other sites: H; at the two atoms of one dimer (bare Si and bare Si))", "what_changes": "the reaction", "here": "Si₂Cl₆(g) → Si₂Cl₅* + Cl*"}, {"series": "dissociative adsorption, as the crystal changes (reaction: Si₂Cl₆(g) → Si₂Cl₅* + Cl*; face: (001)-2×1; cover of the other sites: H; site: the two atoms of one dimer)", "what_changes": "the crystal", "here": "Si, at the two atoms of one dimer (bare Si and bare Si)"}, {"series": "dissociative adsorption, as the face changes (reaction: Si₂Cl₆(g) → Si₂Cl₅* + Cl*; crystal: Si; cover of the other sites: H)", "what_changes": "the face", "here": "(001)-2×1, at the two atoms of one dimer (bare Si and bare Si)"}, {"series": "dissociative adsorption, as the cover of the other sites changes (reaction: Si₂Cl₆(g) → Si₂Cl₅* + Cl*; crystal: Si; face: (001)-2×1; at the two atoms of one dimer (bare Si and bare Si))", "what_changes": "the cover of the other sites", "here": "H"}, {"series": "dissociative adsorption, as the site changes (reaction: Si₂Cl₆(g) → Si₂Cl₅* + Cl*; crystal: Si; face: (001)-2×1; cover of the other sites: H)", "what_changes": "the site", "here": "at the two atoms of one dimer (bare Si and bare Si)"}], "method": {"slab": "The slab has 7 atomic layers, and was built at the bulk's r²SCAN+rVV10 lattice constants. Its lowest two layers are held, as is the underside's ending of H. The top's reconstruction and cover were chosen, and weren't tested against others. For this record DFT relaxed all but the 64 held atoms of the slab's 158 (Si₁₁₂H₄₆), in a periodic cell of 15.37 by 15.37 Å at 90° (2.36 nm²) that is 30 Å high. Any DFT that went into making the slab beforehand, as for its lattice constants, was done in our DFT code, another plane-wave PAW code.", "dft": "Plane-wave PAW DFT in VASP 6.6.1, with a cutoff of 500 eV, the single k-point (0.25, 0.25), Gaussian smearing of 0.02 eV and a dipole correction. Each gas is one molecule in a box, at the same cutoff. The PAW datasets are VASP's Cl_h, H_GW and Si, whose projectors are applied in real space on slabs. Structures were converged on r²SCAN+rVV10's own forces, to 0.03 eV/Å unless a doubt says otherwise, by our optimiser, in which a learned potential only chooses the next point. Each energy is then a single point from a fresh start, with its total moment held at a whole number. Where a closed shell on a slab had orbitals that polarise easily, or a narrow gap, a start with opposed moments was tried too, and a triplet if that won, if the gap was narrow or, in r²SCAN+rVV10, if one atom had filled and empty levels close together. A molecule with a small gap was tried at other total moments. Other methods began from r²SCAN+rVV10's moments, and on a slab kept an open shell's total. The lowest state is given, and that search can miss a lower one. The values in HSE06-D3(BJ), rev-vdW-DF2 and RPBE are such single points on r²SCAN+rVV10's structures, and not those methods' own minima or saddles. RPBE has no dispersion term, so can put a state that dispersion binds, as it does a large adsorbed molecule, far too high. Short launches in RPBE start each run, seed its spins, and print the charges of r²SCAN+rVV10's orbitals, which they then hold still. Their energies and forces, of which VASP can warn, aren't used.", "search": "Paths were searched with the potential PET-MAD (PET-MAD-S 1.6, learned from r²SCAN without spin), with D3(BJ) added. From 2 choices of reacting atoms it relaxed 120 poses with the bonds half made, tried to climb from 13 of them to saddles, and drove the bonds from 10 other starts, and found 10 paths, repeats included. 3 of the lowest paths were then tried in DFT. The record gives one that runs downhill from the gas if there is one, and otherwise the lowest, preferring those without side reactions. Each saddle has a negative curvature in DFT, and was followed down on both sides. A lower path, or another reaction altogether, may exist. Any barrier between the gas and the path's start wasn't searched for in DFT.", "clusters": "A value “on a cluster” is the slab's in HSE06-D3(BJ), plus the named method's less HSE06-D3(BJ)'s on H12Cl6Si11, which is cut from each structure around the reacting atoms, with H on its 12 cut bonds. A gas is its own cluster. Those runs are PySCF's, all-electron and scalar-relativistic (X2C), with density fitting and no counterpoise correction. The functionals are in x2c-TZVPPall with added diffuse functions, and the VV10 and rVV10 terms are evaluated on densities that were converged without them. Whatever the cluster leaves out, such as most of a molecule's binding by dispersion, stays the hybrid's. As a test of the cut, the change from r²SCAN+rVV10 to HSE06-D3(BJ) in the barrier differs by 0.01 eV between cluster and slab, or 6% of that value. In six other cases, ωB97M-V's values on a cluster lay a mean 0.07 eV (6%) from its values on the whole slab in our DFT code, mostly binding more, and 0.19 eV (25%) for one adsorption.", "zero_point_terms": "They are harmonic, from the vibrations of 14 atoms at and around the reacting bonds, with all the others held. Each is for r²SCAN+rVV10's own states, and needn't suit a method whose value is between others. DFT's are from central differences of 0.03 Å, which soften the turning of an X–H, so that a free H₂'s or HF's reads up to about 200i cm⁻¹. "}, "known_errors": ["This sort of step missed our check against measurements. Against 3 measured activation energies of hydrides' and HCl's sticking on Si(001) and Ge(001), with zero-point terms added and the lowest of our mechanisms for each, r²SCAN+rVV10 was off by 0.33 eV on average (98% of their mean size), and too low in each. On the same structures the error was 0.26 eV (77%) in HSE06-D3(BJ), 0.21 eV (62%) in rev-vdW-DF2, 0.19 eV (57%) in RPBE. An apparent activation energy of sticking is only a rough measure of the saddle's energy from the gas. These checks, and any counts of repeated searches, are from calculations in our DFT code, another code. On our DFT code's structures for 81 cases, VASP's barriers and energies differed from that code's by a mean 0.016 eV in r²SCAN+rVV10 (1.4% of their mean size), by 0.009 eV or less in HSE06-D3(BJ) and RPBE (under 1%), and by 0.031 eV in rev-vdW-DF2 (3%). In the 38 quickest of 64 cases that were repeated whole, r²SCAN+rVV10's values differed by a median 0.013 eV (1%). But three of those searches ended with another path or site, and had values up to fourfold, or 1.5 eV, apart.", "In 94 random steps of this kind, a second search with two to four times the tries found a path more than 0.1 eV lower, or one with no barrier, in 6, where barriers averaged 1.0 eV. Six slower ones hadn't ended, and neither search can find a mechanism that wasn't among its routes.", "In our DFT code, a finer k-mesh moved barriers and reaction energies by under 0.01 eV on average (under 1%), and by 0.17 eV at most.", "Energies are electronic ones, extrapolated to no smearing, with no zero-point, thermal or entropy terms and no spin–orbit coupling. They hold for this slab and coverage, and the slab's size wasn't varied for this case."], "reacting_bonds": {"site_and_mechanism": "Si₂Cl₅ goes to a surface Si atom and Cl to the other", "bonds_to_form": ["Si160–Si11", "Cl161–Si12"], "bonds_to_break": ["Si160–Cl161"]}, "outcome": "One saddle was found on the path.", "values": [{"quantity": "barrier", "definition": "The energy of the saddle less that of the path's start.", "eV": {"r²SCAN+rVV10": 0.21, "HSE06-D3(BJ)": 0.19, "rev-vdW-DF2": 0.12, "RPBE": 0.62, "ωB97M-V on a cluster": 0.26}, "agreement": "The slab's 3 methods with dispersion span 0.09 eV, or 43% of r²SCAN+rVV10's value.", "zero_point_term_to_add_eV": {"r²SCAN+rVV10": -0.01}}, {"quantity": "saddle's energy from the gas", "definition": "The energy of the saddle less that of the reactants apart. It's negative where the saddle lies below the gas's level.", "eV": {"r²SCAN+rVV10": -0.29, "HSE06-D3(BJ)": -0.55, "rev-vdW-DF2": -0.41, "RPBE": 1.13, "ωB97M-V on a cluster": -0.4}, "agreement": "The slab's 3 methods with dispersion agree on the sign, and span 0.26 eV, or 90% of r²SCAN+rVV10's value. RPBE, without dispersion, has the opposite sign to r²SCAN+rVV10.", "zero_point_term_to_add_eV": {"r²SCAN+rVV10": 0.0}}, {"quantity": "reverse barrier", "definition": "The energy of the saddle less that of the path's end.", "eV": {"r²SCAN+rVV10": 2.47, "HSE06-D3(BJ)": 2.49, "rev-vdW-DF2": 2.23, "RPBE": 2.5, "ωB97M-V on a cluster": 2.52}, "agreement": "The slab's 3 methods with dispersion span 0.26 eV, or 11% of r²SCAN+rVV10's value.", "zero_point_term_to_add_eV": {"r²SCAN+rVV10": -0.04}}, {"quantity": "largest rise", "definition": "Each method's own largest rise from one state to a later one, between the reactants and the products, among the states that it calculated. In r²SCAN+rVV10 it's from the path's start to the saddle.", "eV": {"r²SCAN+rVV10": 0.21, "HSE06-D3(BJ)": 0.19, "rev-vdW-DF2": 0.12, "RPBE": 1.13, "ωB97M-V on a cluster": 0.26}, "agreement": "The slab's 3 methods with dispersion span 0.09 eV, or 43% of r²SCAN+rVV10's value.", "zero_point_term_to_add_eV": {"r²SCAN+rVV10": -0.01}}, {"quantity": "adsorption energy", "definition": "The energy of the path's start less that of the reactants apart. It's negative where the gas binds, before it reacts. Only places near the reacting sites were searched.", "eV": {"r²SCAN+rVV10": -0.49, "HSE06-D3(BJ)": -0.74, "rev-vdW-DF2": -0.53, "RPBE": 0.51, "ωB97M-V on a cluster": -0.66}, "agreement": "The slab's 3 methods with dispersion agree on the sign, and span 0.25 eV, or 51% of r²SCAN+rVV10's value. RPBE, without dispersion, has the opposite sign to r²SCAN+rVV10.", "zero_point_term_to_add_eV": {"r²SCAN+rVV10": 0.01}}, {"quantity": "reaction energy", "definition": "The energy of the path's end less that of the reactants apart. It's negative where the step releases energy. The product is the minimum in which this path ends, and may not be the lowest.", "eV": {"r²SCAN+rVV10": -2.75, "HSE06-D3(BJ)": -3.04, "rev-vdW-DF2": -2.64, "RPBE": -1.37, "ωB97M-V on a cluster": -2.92}, "agreement": "The slab's 3 methods with dispersion agree on the sign, and span 0.40 eV, or 15% of r²SCAN+rVV10's value. RPBE, without dispersion, has the same sign as r²SCAN+rVV10.", "zero_point_term_to_add_eV": {"r²SCAN+rVV10": 0.04}}], "rate_constants": {"about": "log₁₀ of rates in s⁻¹ over one saddle at one site, by harmonic transition-state theory. Each takes its method's energies, and r²SCAN+rVV10's quantum vibrations of the atoms that the zero-point terms cover, with those under 50 cm⁻¹ raised to that. The spread is that of the methods with dispersion. It isn't the whole error, since tunnelling, other paths, anharmonic motion and the other atoms' entropy are left out. None is given where a barrier is too low for the theory, or from a molecule that the method binds by under 3kT. They haven't been checked against measurements, and aren't rates of growth or etching.", "tables": [{"of": "From the gas over the saddle. It's for a free site and an ideal gas at 1 Torr, and holds while adsorbed molecules mostly desorb again. None is given where they would mostly fill the site.", "rates": [{"celsius": 400, "log10_per_second": {"r²SCAN+rVV10": 1.3, "HSE06-D3(BJ)": 3.2, "rev-vdW-DF2": 2.2, "RPBE": -9.3, "ωB97M-V on a cluster": 2.1}, "spread_in_decades": 1.9}, {"celsius": 600, "log10_per_second": {"r²SCAN+rVV10": 1.0, "HSE06-D3(BJ)": 2.5, "rev-vdW-DF2": 1.7, "RPBE": -7.2, "ωB97M-V on a cluster": 1.6}, "spread_in_decades": 1.5}, {"celsius": 800, "log10_per_second": {"r²SCAN+rVV10": 0.9, "HSE06-D3(BJ)": 2.1, "rev-vdW-DF2": 1.5, "RPBE": -5.8, "ωB97M-V on a cluster": 1.4}, "spread_in_decades": 1.2}, {"celsius": 1000, "log10_per_second": {"r²SCAN+rVV10": 0.8, "HSE06-D3(BJ)": 1.8, "rev-vdW-DF2": 1.3, "RPBE": -4.8, "ωB97M-V on a cluster": 1.2}, "spread_in_decades": 1.0}]}, {"of": "From the path's start over the saddle. The molecule can desorb instead, so this doesn't rank gases by how readily they react.", "rates": [{"celsius": 400, "log10_per_second": {"r²SCAN+rVV10": 10.3, "HSE06-D3(BJ)": 10.4, "rev-vdW-DF2": 11.0, "RPBE": null, "ωB97M-V on a cluster": 9.9}, "spread_in_decades": 1.1}, {"celsius": 600, "log10_per_second": {"r²SCAN+rVV10": 10.7, "HSE06-D3(BJ)": 10.8, "rev-vdW-DF2": 11.2, "RPBE": null, "ωB97M-V on a cluster": 10.4}, "spread_in_decades": 0.8}, {"celsius": 800, "log10_per_second": {"r²SCAN+rVV10": 10.9, "HSE06-D3(BJ)": 11.0, "rev-vdW-DF2": 11.3, "RPBE": null, "ωB97M-V on a cluster": 10.6}, "spread_in_decades": 0.7}, {"celsius": 1000, "log10_per_second": {"r²SCAN+rVV10": 11.0, "HSE06-D3(BJ)": 11.1, "rev-vdW-DF2": 11.4, "RPBE": null, "ωB97M-V on a cluster": 10.8}, "spread_in_decades": 0.6}]}, {"of": "Backwards from the path's end over the saddle.", "rates": [{"celsius": 400, "log10_per_second": {"r²SCAN+rVV10": -6.0, "HSE06-D3(BJ)": -6.2, "rev-vdW-DF2": -4.3, "RPBE": -6.3, "ωB97M-V on a cluster": -6.4}, "spread_in_decades": 2.1}, {"celsius": 600, "log10_per_second": {"r²SCAN+rVV10": -1.8, "HSE06-D3(BJ)": -2.0, "rev-vdW-DF2": -0.4, "RPBE": -2.0, "ωB97M-V on a cluster": -2.1}, "spread_in_decades": 1.7}, {"celsius": 800, "log10_per_second": {"r²SCAN+rVV10": 0.8, "HSE06-D3(BJ)": 0.7, "rev-vdW-DF2": 1.9, "RPBE": 0.7, "ωB97M-V on a cluster": 0.6}, "spread_in_decades": 1.3}, {"celsius": 1000, "log10_per_second": {"r²SCAN+rVV10": 2.7, "HSE06-D3(BJ)": 2.6, "rev-vdW-DF2": 3.6, "RPBE": 2.5, "ωB97M-V on a cluster": 2.4}, "spread_in_decades": 1.2}]}]}, "notes": ["HSE06-D3(BJ)'s exact exchange is on VASP's coarser grid (PRECFOCK = Fast). "], "states": {"about": "All of these are r²SCAN+rVV10's, unless a key names another method. An atom's number is its place in the cell, and a bonded neighbour is any atom within about 1.3 times the sum of the covalent radii, which at a saddle can be a mere contact. Energies count from the surface before the step, with any arriving gas far away. An imaginary wavenumber is from DFT's curvature along a direction that the optimiser's model gave, so its size is roughly a lower limit. A slab's gap and edges are those of the whole thin slab at its k-points, surface states and underside included, so they aren't the material's own. Those points omit Γ, so they can overstate even the slab's gap, and serve only to compare states. Where a molecule has no bound empty level, its LUMO is a state of its box. The dipole is the whole cell's, and is positive where its positive end is on top. Bader's charges are left out where their basins were doubtful, and on a slab with covalent bonds between like atoms, where their signs can mislead. Hirshfeld's are on another scale, and are usually several times smaller. ", "in_order": [{"state": "the surface before the step", "is": "a minimum", "bonded_neighbours_Å": {"Si11": "Si12 2.30, Si23 2.38, Si27 2.38", "Si12": "Si11 2.30, Si28 2.33, Si24 2.33"}, "hirshfeld_charges_e": {"Si11": -0.09, "Si12": 0.09}, "gap_eV": {"r²SCAN+rVV10": 1.17, "HSE06-D3(BJ)": 1.55}, "band_edges_from_the_vacuum_eV": {"r²SCAN+rVV10": {"highest_filled": -5.15, "lowest_empty": -3.99}, "HSE06-D3(BJ)": {"highest_filled": -5.34, "lowest_empty": -3.79}}, "dipole_e_Å": 0.14}, {"state": "the arriving gas", "is": "a molecule of Si₂Cl₆", "lengths_Å": {"Si160–Cl161": 2.03}, "bonded_neighbours_Å": {"Si160": "Cl161 2.03, Cl162 2.03, Cl163 2.03, Si159 2.33", "Cl161": "Si160 2.03"}, "hirshfeld_charges_e": {"Si160": 0.26, "Cl161": -0.09}, "homo_lumo_gap_eV": {"r²SCAN+rVV10": 6.09, "HSE06-D3(BJ)": 6.82}}, {"state": "the path's start", "is": "a minimum", "energy_eV": -0.49, "lengths_Å": {"Si160–Si11": 3.89, "Cl161–Si12": 4.46, "Si160–Cl161": 2.04}, "bonded_neighbours_Å": {"Si11": "Si12 2.30, Si27 2.38, Si23 2.38", "Si12": "Si11 2.30, Si24 2.32, Si28 2.32", "Si160": "Cl161 2.04, Cl163 2.04, Cl162 2.04, Si159 2.36", "Cl161": "Si160 2.04"}, "hirshfeld_charges_e": {"Si11": -0.09, "Si12": 0.09, "Si160": 0.26, "Cl161": -0.07}, "gap_eV": {"r²SCAN+rVV10": 1.1, "HSE06-D3(BJ)": 1.49}, "dipole_e_Å": 0.05}, {"state": "the saddle", "is": "a saddle", "energy_eV": -0.29, "lengths_Å": {"Si160–Si11": 2.62, "Cl161–Si12": 3.34, "Si160–Cl161": 2.14}, "angles_deg": {"Cl161–Si160–Si11": 82, "Si160–Cl161–Si12": 97}, "bonded_neighbours_Å": {"Si11": "Si12 2.37, Si27 2.38, Si23 2.38, Si160 2.62", "Si12": "Si24 2.32, Si28 2.32, Si11 2.37", "Si160": "Cl162 2.12, Cl163 2.13, Cl161 2.14, Si159 2.33, Si11 2.62", "Cl161": "Si160 2.14"}, "hirshfeld_charges_e": {"Si11": -0.04, "Si12": 0.13, "Si160": 0.19, "Cl161": -0.09}, "gap_eV": {"r²SCAN+rVV10": 1.12, "HSE06-D3(BJ)": 1.57}, "dipole_e_Å": -0.6}, {"state": "the path's end", "is": "a minimum", "energy_eV": -2.75, "lengths_Å": {"Si160–Si11": 2.35, "Cl161–Si12": 2.08, "Si160–Cl161": 4.14}, "bonded_neighbours_Å": {"Si11": "Si160 2.35, Si27 2.36, Si23 2.37, Si12 2.42", "Si12": "Cl161 2.08, Si24 2.34, Si28 2.35, Si11 2.42", "Si160": "Cl163 2.06, Cl162 2.07, Si159 2.33, Si11 2.35", "Cl161": "Si12 2.08"}, "hirshfeld_charges_e": {"Si11": -0.01, "Si12": 0.1, "Si160": 0.17, "Cl161": -0.11}, "gap_eV": {"r²SCAN+rVV10": 1.96, "HSE06-D3(BJ)": 2.39}, "dipole_e_Å": -0.1}]}, "structures": {"about": "Positions in Å of the reacting groups and the atoms that hold them, with the vacuum along +z. The slab is periodic in its plane, so two bonded atoms may be printed a cell apart. The minima and saddles are r²SCAN+rVV10's.", "the path's start": "Si11 8.27 7.69 15.17; Si12 10.48 7.69 14.53; Si23 7.80 5.80 13.81; Si24 11.43 5.71 13.76; Si27 7.80 9.57 13.81; Si28 11.43 9.66 13.76; Si159 7.37 6.48 18.76; Si160 7.35 8.83 18.78; Cl161 9.18 9.62 18.34; Cl162 5.91 9.55 17.52; Cl163 6.87 9.44 20.66; Cl164 5.95 5.75 17.50; Cl165 9.22 5.73 18.30; Cl166 6.91 5.82 20.63", "the saddle": "Si11 8.26 7.71 15.17; Si12 10.56 7.69 14.59; Si23 7.74 5.79 13.85; Si24 11.45 5.71 13.78; Si27 7.79 9.59 13.80; Si28 11.45 9.66 13.74; Si159 7.50 6.44 18.41; Si160 7.77 8.59 17.58; Cl161 9.81 9.25 17.45; Cl162 5.98 9.33 16.72; Cl163 7.48 9.68 19.39; Cl164 5.98 5.55 17.34; Cl165 9.26 5.43 18.11; Cl166 7.02 6.24 20.38", "the path's end": "Si11 8.46 7.71 14.99; Si12 10.88 7.68 14.93; Si23 7.78 5.77 13.81; Si24 11.42 5.74 13.73; Si27 7.81 9.63 13.76; Si28 11.44 9.63 13.75; Si159 7.28 6.38 18.60; Si160 7.69 8.16 17.16; Cl161 11.78 7.60 16.80; Cl162 5.91 9.19 17.04; Cl163 9.04 9.38 18.14; Cl164 5.75 5.26 17.83; Cl165 8.96 5.25 18.76; Cl166 6.74 7.03 20.45"}, "run_times": ["relaxations with the learned potential PET-MAD and D3(BJ) (158 atoms): 69 s on 8 vCPUs (AMD EPYC).", "search for the step's paths with the learned potential PET-MAD and D3(BJ) (166 atoms): 4,083 s on 16 vCPUs (AMD EPYC).", "single points of a molecule or a capped cluster in HSE06-D3(BJ), ωB97M-V, r²SCAN+rVV10, in a triple-zeta basis, in PySCF, 2 runs (8 to 21 atoms): 85 to 253 s each on 8 vCPUs (AMD EPYC).", "single points of a molecule or a capped cluster in HSE06-D3(BJ), ωB97M-V, r²SCAN+rVV10, in a triple-zeta basis, in PySCF, 3 runs (29 atoms): 335 to 467 s each on 32 vCPUs (AMD EPYC)."]}